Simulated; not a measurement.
{"property": "adsorption energy", "adsorbate": "MoOCl4", "adsorbate_name": "tetrachlorooxomolybdenum", "adsorbate_formula": "Cl4MoO", "surface": "bare α-MoO₃(010)", "series": ["Adsorption of compounds of Mo on bare α-MoO₃(010), changing the ligands", "Adsorption of MoOCl4 on bare oxides, changing the oxide"], "definition": "The energy of the slab with one adsorbate, less those of the relaxed clean slab and the free adsorbate, so that a negative one means binding. It has no zero-point, thermal or spin–orbit term.", "method": "Plane-wave PAW DFT, with a dipole correction and Gaussian smearing of 0.01 eV, extrapolated to none. r²SCAN+rVV10 relaxed the slabs at a cutoff of 570 eV with a shifted 2×2 mesh. rev-vdW-DF2, RPBE-D3, HSE06-D3 and ωB97M-V are self-consistent single points on those structures, at 510 eV (570 for ωB97M-V). D3 is the dftd3 library's, with zero damping for RPBE and Becke–Johnson damping for HSE06. The free adsorbate is in a box, at Γ. The DFT code's cutoffs are the middle of a smooth edge, and its single points have its search for lower electronic states. The slab's runs have no spin, and that with the adsorbate was tested for a magnetic state.", "slab": "The slab was cut from the bulk crystal, with one double layer of octahedra, of which the lower Mo and two in three of their O are held. Its cell has 54 O and 18 Mo, and one adsorbate on one side, which is 0.77 per nm².", "search": "The learned potential PET-MAD with D3 and another learned potential proposed poses from 208 starts and 48 further moves. DFT took a few steps in 10 trials, and went on to relax 2. The search was for the whole molecule, and didn't look for its reactions, whose products may lie much lower. Starts were put in contact, so a barrier may lie between the gas and a structure here.", "known_errors": "Against 25 measured energies of small molecules on bare MgO, TiO₂ and ZnO, r²SCAN+rVV10 passed our check. It missed them by 0.12 eV on average (20% of their mean), always binding too strongly, and changes between like cases by 0.08 eV (23%). The other methods' errors in the energies were 9% in rev-vdW-DF2, 17% in RPBE-D3, 24% in HSE06-D3 and 19% in ωB97M-V. None of those adsorbates had Cl or Mo, so this case counts as unchecked. In 76 adsorptions of molecules on silicon and, less often, its oxide and nitride, mostly weak ones, the mean differences from our values corrected to CCSD(T) were 8% (0.05 eV) for r²SCAN+rVV10, 10% for rev-vdW-DF2, 12% for ωB97M-V, 15% for RPBE-D3 and 17% for HSE06-D3. In 70 random cases, two searches that were at least as thorough as this one differed by over 0.05 eV in five (by up to 1.2 eV, or about 50%), and in a sixth only one of them found a minimum with the molecule whole. So a lower structure is missed in a few per cent or more. In 25 cases, 1.3 to 2 times the area moved the energy by 0.02 eV on average (1%), and 0.19 at most. In 27 cases on nine crystalline faces, a slab half as thick again moved it by 0.01 eV on average (1%) and 0.08 at most, but on rutile TiO₂(110) the thickness moved it by up to 0.3 eV (12%).", "notes": ["The face's indices are those of the setting Pbnm. The slab is one sheet, which is too thin for a step that removes Mo."], "adsorption_energy_eV": {"r²SCAN+rVV10": -0.75, "rev-vdW-DF2": -0.58, "RPBE-D3": -0.56, "HSE06-D3": -0.84, "ωB97M-V": -0.74}, "agreement": "The 5 functionals agree on the sign. They span 0.28 eV, or 37% of r²SCAN+rVV10's value.", "log10_of_the_desorption_rate_per_s": {"about": "Only an estimate, which takes the binding energy for the barrier. Its prefactor of 1e16 per second is assumed, and could be off by two or three powers of ten. Each 0.1 eV of error in the energy is about another, and r²SCAN+rVV10 mostly binds too strongly, so the true rate is probably higher, and may lie outside the range. A reaction may come first.", "150 °C": {"r²SCAN+rVV10": 7, "range_over_the_functionals": [6, 9]}, "300 °C": {"r²SCAN+rVV10": 9, "range_over_the_functionals": [9, 11]}}, "in_r²SCAN+rVV10": {"geometry": {"about": "A bond here is a distance within 0.4 Å of the sum of two covalent radii, or 0.3 Å with H.", "binding": "Its Mo is bonded to 1 O of the surface.", "bonds_to_the_surface": {"adsorbate Mo (which had bonds to 4 Cl and 1 O) to surface O (which had bonds to 1 Mo)": {"ang": [2.42], "bond_index_ICOBI": [0.13]}}, "height_of_its_lowest_Cl_over_the_outermost_O_ang": 1.91, "its_most_changed_bonds_free_and_adsorbed_ang": {"Mo–Cl": [[2.289, 2.308], [2.289, 2.308], [2.289, 2.308], [2.289, 2.308]], "Mo–O": [[1.651, 1.65]]}, "largest_move_in_the_slab_but_for_H_ang": {"O": 0.05}, "shortest_distance_to_its_periodic_images_ang": 7.83}, "parts_of_the_energy_eV": {"straining_the_slab": 0.04, "straining_the_adsorbate": 0.07, "joining_the_two_in_those_shapes": -0.86}, "rVV10's_term_within_the_whole_eV": -0.44, "bader_charges_e": {"net_on_the_adsorbate's_atoms": 0.05, "at_its_closest_bonds_before_and_after": {"adsorbate Mo (which had bonds to 4 Cl and 1 O)": [2.39, 2.43], "surface O (which had bonds to 1 Mo)": [-0.7, -0.83]}}, "dipole_of_the_free_adsorbate_debye": 0.21, "shift_of_the_vacuum_level_on_adsorption_eV": 0.26, "vibrations": {"about": "Harmonic and unscaled. The slab is fixed but for atoms bonded to the adsorbate (unless 6.5 or more times as heavy as their partner), so some modes are partly the slab's. The zero-point change is with all of it fixed. The adsorbed list has only modes with over 12% of their kinetic energy on the adsorbate, so it may lack the Mo–O stretching against the surface, in which mostly the slab's lighter atom moves. Modes against the surface are rough, and those under 100 cm⁻¹ aren't listed.", "free_per_cm": [1054, 408, 406, 394, 307, 260, 259, 224, 175, 158, 157], "adsorbed_per_cm": [1054, 379, 378, 377, 298, 258, 257, 211, 179, 151, 148], "change_of_zero_point_energy_on_adsorption_eV": 0.02}, "other_relaxed_structures": [{"binding": "No atom of it is within bonding distance of the surface, and it has no ordinary hydrogen bond.", "energy_from_the_same_zero_eV": -0.48}], "structure": {"about": "In Å, from the slab's nearest atom, with z along the outward normal.", "cell_ang": [[11.036, 0.0, 0.0], [0.0, 11.71, 0.0], [0.0, 0.0, 27.0]], "adsorbate": ["Mo 0.00 -0.05 2.42", "O 0.00 -0.07 4.07", "Cl -1.60 -1.64 1.94", "Cl 1.60 -1.64 1.94", "Cl -1.60 1.57 2.00", "Cl 1.60 1.57 2.00"], "nearest_atoms_of_the_slab": ["O 0.00 0.00 0.00", "O 3.73 0.01 0.03", "O -3.73 0.01 0.03", "O 0.00 -3.91 0.03", "O 0.00 3.93 0.03", "O 3.68 -3.89 0.04", "O -3.68 -3.89 0.03", "O 3.68 3.91 0.04", "O -3.68 3.91 0.04", "Mo 0.00 0.17 -1.68"]}}, "orbital_levels_from_the_vacuum_eV": {"about": "A thin slab's edges differ from a thick crystal's, and may be those of either face. An empty level within 1.2 eV of the vacuum is left out.", "r²SCAN+rVV10": {"clean_slab_over_the_whole_zone": {"highest_filled": -8.9, "lowest_empty": -6.58}, "free_adsorbate": {"highest_filled": -7.88, "lowest_empty": -6.22}, "clean_slab_on_the_mesh": {"highest_filled": -9.01, "lowest_empty": -6.4}, "with_the_adsorbate_on_the_mesh": {"highest_filled": -8.02, "lowest_empty": -6.65, "shares_of_those_on_the_adsorbate": [0.98, 0.0]}}, "HSE06": {"clean_slab_over_the_whole_zone": {"highest_filled": -9.62, "lowest_empty": -6.35}, "free_adsorbate": {"highest_filled": -8.49, "lowest_empty": -6.0}, "clean_slab_on_the_mesh": {"highest_filled": -9.74, "lowest_empty": -6.15}, "with_the_adsorbate_on_the_mesh": {"highest_filled": -8.6, "lowest_empty": -6.44, "shares_of_those_on_the_adsorbate": [0.98, 0.0]}}}, "runs_below": "They are those on the slab with its adsorbate, and any that ran out of memory. The references' had like inputs, and are left out with their warnings. The first steps were stopped after six on purpose, which the DFT code can call a failure.", "run_times": ["relaxations with a learned potential, and not DFT (78 atoms): 43 s on one shared H100.", "search for poses with the learned potential PET-MAD-S 1.6.0 and D3 (78 atoms): 1,293 s on 16 vCPUs (AMD EPYC).", "r²SCAN+rVV10 first steps from several poses in the DFT code, 3 runs (78 atoms): 395 to 957 s each on 8 vCPUs (AMD EPYC, Intel Xeon).", "r²SCAN+rVV10 relaxation, 2 runs (78 atoms): 41 to 96 s each on 8 vCPUs (AMD EPYC, Intel Xeon).", "r²SCAN+rVV10 forces at displaced structures, for vibrations, in the DFT code (78 atoms): 1,515 s on 8 vCPUs (AMD EPYC).", "r²SCAN+rVV10 single point, 2 runs (78 atoms): 743 to 1,801 s each on 8 vCPUs (Intel Xeon).", "rev-vdW-DF2 and RPBE single points (78 atoms): 156 s on 8 vCPUs (Intel Xeon).", "HSE06 single point (78 atoms): 2,489 s on 8 vCPUs (Intel Xeon).", "run in the DFT code that needed more memory: 1,261 s on 8 vCPUs (AMD EPYC).", "ωB97M-V single point (78 atoms): 1,506 s on 16 vCPUs (AMD EPYC)."]}